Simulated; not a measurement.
{"formula": "HoIrGe2", "space_group": "Immm", "property": "Mössbauer parameters", "of": {"nucleus": "193Ir"}, "method": {"name": "r²SCAN", "program": "our DFT code", "known_error": "These runs use's own PAW data, which differ from the ground state's."}, "notes": ["Spin–orbit coupling is left out, which can move the gradients at and beside Ir. In our tests it moved some heavy elements' by next to nothing, and Bi's in Bi₂Se₃ by over half.", "The remaining notes are on the crystal's structure and ground state.", "Ho is calculated as trivalent, with its 4f electrons held in the core, so their moment and levels are left out. Its PAW file is pslibrary's, regenerated with an added f projector that was set by agreement with VASP.", "The ground state's values with spin–orbit coupling are our DFT code's without it, plus the changes that VASP finds in r²SCAN, since our DFT code can't add it with our PAW files that hold 4f electrons in the core."], "values": {"sites": {"Ir": {"isomer_shift_mm_per_s": 0.2, "quadrupole_splitting_mm_per_s": -2.52, "Vzz_1e21_V_per_m2": -15.1, "asymmetry": 0.72, "Vzz_axis": "towards a neighbouring Ge"}}}, "structure": {"cell": {"a": 4.236, "b": 8.814, "c": 16.04}, "sites": [["Ho", "4g", 0, 0.2394, 0], ["Ho", "4i", 0, 0, 0.2055], ["Ir", "8l", 0, 0.2488, 0.3551], ["Ge", "4i", 0, 0, 0.4228], ["Ge", "4j", 0.5, 0, 0.0765], ["Ge", "8l", 0, 0.3464, 0.2016]], "relaxed_in": "r²SCAN", "starting_structure": "a measured one from the Crystallography Open Database"}, "ground_state": {"method": "r²SCAN", "program": "our DFT code", "energy_above_hull_meV_per_atom": 0, "magnetic_order_without_4f_moments": "none"}, "notes_on_the_results": {"notes": ["The parameters are for atoms at rest. Velocities are for the γ ray of 73 keV. The splitting has the sign of eQVzz, for the ground level's tabulated quadrupole moment Q of +751 mb (Stone, IAEA, INDC(NDS)-0833, 2021).", "By Löwdin's projections in our DFT code, Ir's d orbitals hold 8.09 electrons, and dxy + dx²−y² − (dxz + dyz)/2 − dz² is −0.01, with z along the axis of Vzz. These counts move charge from anions to cations, so they compare only between sites with like neighbours, and to about 0.03 electron. A positive imbalance makes Vzz more positive, but uneven p orbitals, which aren't counted, often outweigh it.", "The isomer shift is against Ir metal, from the density at the nucleus by a straight line that is fitted to the measured shifts of 7 sites. So few sites make the known error itself unsure, and five of them are complex ions, which we calculated in salts of our own choice. Any hyperfine field from the 4f moments of Ho is left out."]}, "run_times": {"this_property": ["Our DFT code, r²SCAN single point with electric field gradients (16 atoms, 640 k-points): 4.0 min on 4 vCPUs (Intel Xeon).", "Our DFT code, r²SCAN single point with electric field gradients on a coarser k-mesh as a check (16 atoms, 288 k-points): 79 s on 4 vCPUs (Intel Xeon).", "Our DFT code, r²SCAN single point (16 atoms, 288 k-points): 23 s on 16 vCPUs (AMD EPYC).", "Together these used 27 vCPU-minutes."]}}